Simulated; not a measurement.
{"formula": "V3As2O9", "space_group": "P4bm", "property": "magnetic ground state among collinear orders", "method": {"name": "r²SCAN+U+rVV10 (U = 1 eV on V)", "program": "dft", "known_error": "On oxides and halides with a U in our tests, it told rightly whether a magnet has a net moment or is an antiferromagnet in 158 of 184, missed measured ordered moments by 0.3 μB on average, and gave an order to 10 of 11 that really have none. Its competing phases and elements may have used one too. Put on one zero, their energies agreed within 0.13 meV per atom in nine of ten, but about one magnetic run in fifty ended in another state."}, "notes": ["The moments are spins alone, and a site's is that within a sphere whose radius is about 0.4 of its atom's shortest bond.", "A label such as V1 counts that element's sites, in the structure's order.", "A U can give moments to a compound with one d electron that really has none, as it does the metal SrVO₃, and VO₂, whose ions really pair."], "caution": "Some of these results are doubtful; see the notes after them.", "structure": {"cell": {"a": 9.048, "c": 4.178}, "sites": [["V", "2a", 0, 0, 0], ["V", "4c", 0.1136, 0.6136, 0.061], ["As", "4c", 0.298, 0.798, 0.6941], ["O", "2a", 0, 0, 0.3847], ["O", "4c", 0.1182, 0.6182, 0.4488], ["O", "4c", 0.4031, 0.9031, 0.9775], ["O", "8d", 0.1245, 0.8207, 0.9101]], "relaxed_in": "r²SCAN+U+rVV10 (U = 1 eV on V)", "starting_structure": "a calculated one from the Materials Project"}, "values": {"magnetic_order": "antiferromagnetic", "kind_of_order_is_decided_in_this_method": false, "net_moment_μB_per_formula_unit": 0.0, "site_moments_μB": {"V1": [0.72, -0.72], "V2": [0.7, -0.7], "O1": [0.12, -0.12], "O2": [0.1, -0.1]}, "list_of_orders": [{"order": "the ground state's order (spins opposed in all of the V2–V2 pairs at 2.95 Å, 1/4 of the V1–V2 pairs at 3.65 Å, none of the V1–V1 pairs at 4.14 Å and half at 6.41 Å)", "energy_meV_per_magnetic_atom": -1.1}, {"order": "spins opposed in all of the V2–V2 pairs at 2.95 Å, 1/4 of the V1–V2 pairs at 3.65 Å, all of the V1–V1 pairs at 4.14 Å and half at 6.41 Å", "energy_meV_per_magnetic_atom": -0.6}, {"order": "parallel spins", "energy_meV_per_magnetic_atom": 0}]}, "ground_state": {"method": "r²SCAN+U+rVV10", "program": "dft", "energy_above_hull_meV_per_atom": 28}, "notes_on_the_results": {"notes": ["By their coarse meshes of k-points, the list's energies can be several meV off.", "The crystal lies 28 meV per atom above another structure of this formula, one from the Materials Project in space group Cm.", "The magnetic order is undecided, since the lowest states are too close to rank with confidence. One of them has a net moment of 2.0 μB per formula unit, and the values are for another. Spins are opposed in all of the V2–V2 pairs at 2.91 Å and in 1/4 of the V1–V2 pairs at 3.65 Å.", "This is the lowest state found from 25 collinear starts. The list's distances and energies, per V, are from rougher runs with fewer k-points, on the structure relaxed from parallel spins. With the two compared states relaxed and with the full k-points, this state lies 3.3 meV per V below parallel spins. In the rougher runs, an opposed order at +0.5 meV per V has a gap in r²SCAN+U+rVV10 that is 0.25 eV wider than parallel spins'. The list leaves out further states, from +0.1 up.", "The electrons with a U may settle in several states, and this is the lowest that a search found in this cell."]}}